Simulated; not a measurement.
{"formula": "BiInTe", "space_group": "Pnma", "property": "pair of antisites", "of": {"defect": "Bi and Te on each other's sites", "charge": 0}, "method": {"name": "r²SCAN+rVV10 supercell, relaxed in a fixed cell", "program": "dft", "known_error": "It wasn't checked against measurement; in our tests larger cells changed it by up to 0.52 eV, and may change it by more where the two atoms aren't neighbours or leave their sites."}, "notes": ["Two nearby atoms of unlike elements, from among Bi, In and Te, were exchanged in a supercell of 72 atoms that repeats every 10.8 Å, and all atoms were relaxed in the fixed cell.", "Only the neutral defect was calculated, though in a crystal with a gap a charged one may cost less.", "The values leave out spin–orbit coupling.", "The remaining notes are on the crystal's structure and ground state.", "The ground state's two gaps alone don't show whether spin–orbit coupling has inverted the bands.", "Without spin–orbit coupling, the gap in r²SCAN+rVV10 of a compound of Pb, Bi or Po can be far wider than the real one, as it is in PbTe and Bi₂Te₃.", "With spin–orbit coupling a gap in r²SCAN+rVV10 is usually too narrow, unless the bands are inverted, so it needn't be nearer the real one than the gap without."], "structure": {"cell": {"a": 17.417, "b": 4.414, "c": 5.393}, "sites": [["Bi", "4c", 0.0322, 0.25, 0.1655], ["In", "4c", 0.1699, 0.25, 0.8651], ["Te", "4c", 0.3261, 0.25, 0.0216]], "relaxed_in": "r²SCAN+rVV10", "starting_structure": "a calculated one from the Open Quantum Materials Database"}, "values": {"energy_to_exchange_two_nearby_atoms_eV": 0.65}, "ground_state": {"method": "r²SCAN+rVV10", "program": "dft", "energy_above_hull_meV_per_atom": 0, "magnetic_order": "none"}, "notes_on_the_results": {"notes": ["The cheapest pair that stays exchanged is Bi–Te (3.97 Å), whose exchange takes 0.65 eV.", "The mean distance to the atoms that were nearest to each site goes from 3.00 to 2.96 Å with Te on Bi's site (2 Bi and 1 In, which end at 2.84 to 3.03 Å) and from 2.87 to 2.88 Å with Bi on Te's site (3 In).", "The crystal's gap in r²SCAN+rVV10 is 0.76 eV, and the swap leaves no level deep in it, and no free electrons or holes.", "A learned potential (PET-OMat) gave DFT its first guesses, and found no other low minimum by pushing the atoms around this pair, leaving aside any in which it goes back. Also relaxed: Bi–Te (3.83 Å), 0.10 eV higher; Bi–In (4.16 Å), 1.42 eV higher; Bi–In (4.47 Å), 1.43 eV higher. Bi–In (2.89 Å) doesn't count, since on relaxing one of the two atoms goes back to its own site. Further pairs were relaxed only with that potential, which puts In–Te (2.88 Å) and In–Te (2.85 Å) higher, though it can misrank them."]}, "run_times": {"this_property": ["The learned potential PET-OMat, relaxations of a supercell with an antisite pair, 2 runs (72 atoms): 39 s (5 defect positions) and 42 s (2 defect positions) on 16 vCPUs.", "r²SCAN+rVV10 relaxation in a fixed cell, 7 runs (72 atoms, 8 k-points): from 87 s (5 steps) to 4.0 min (13 steps) on 16 vCPUs (Intel Xeon), summing to 17 min.", "r²SCAN+rVV10 single point, 14 runs (72 atoms): from 89 s (8 k-points, spin-polarised) to 5.3 min (24 k-points) on 16 vCPUs, summing to 43 min.", "r²SCAN+rVV10 single point (12 atoms, 144 k-points): 9 s on 16 vCPUs (AMD EPYC).", "r²SCAN+rVV10 single point (12 atoms, 48 k-points): 14 s on 4 vCPUs (AMD EPYC 9R45).", "Together these used 16 vCPU-hours.", "Its runs, timed or not, include those on the perfect crystal."]}}